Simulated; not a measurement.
{"formula": "K2TlGaCl4", "space_group": "P2/m", "property": "band gap", "method": {"name": "HSE06, without phonons or spin–orbit coupling, but for the values that name the coupling", "program": "dft"}, "notes": ["The change that spin–orbit coupling makes to the gap is from HSE06 made self-consistent with it.", "In our tests on five halides of Tl or Pb, HSE06's gap with the coupling was 0.4 to 1.0 eV narrower than the measured one.", "Coordinates of k are in the reciprocal axes of the conventional cell."], "structure": {"cell": {"a": 7.636, "b": 4.39, "c": 7.61, "beta": 109.36}, "sites": [["K", "1a", 0, 0, 0], ["K", "1f", 0, 0.5, 0.5], ["Tl", "1e", 0.5, 0.5, 0], ["Ga", "1g", 0.5, 0, 0.5], ["Cl", "2m", 0.2447, 0, 0.7397], ["Cl", "2n", 0.2508, 0.5, 0.2585]], "relaxed_in": "r²SCAN+rVV10", "starting_structure": "a calculated one from the Alexandria database"}, "values": {"band_gap_eV": 4.35, "gap_type": "indirect, but nearly direct", "valence_top_at": "zone-boundary point k = (0, 0.5, 0.5)", "conduction_bottom_at": "zone-boundary point k = (0.5, 0, 0)", "least_direct_gap_eV": 4.37, "least_direct_gap_at": "zone-boundary point k = (0.5, 0, 0)", "band_gap_with_spin_orbit_eV": 4.26, "least_direct_gap_with_spin_orbit_eV": 4.28}, "ground_state": {"method": "r²SCAN+rVV10", "program": "dft", "energy_above_hull_meV_per_atom": 106, "band_gap_eV": 3.73, "band_gap_with_spin_orbit_eV": 3.64, "magnetic_order": "none"}, "notes_on_the_results": {"on_the_method": {"known_error": "In our tests on ten ionic halides to which it gave 4 to 6 eV, HSE06 was 1.1 to 2.6 eV narrower than the measured band gap."}}, "run_times": {"this_property": ["HSE06 single point with band energies (8 atoms, 30 k-points, bands at 8 k-points): 14 s on 16 vCPUs (Intel Xeon).", "HSE06 single point (8 atoms, 16 k-points): 7 s on 16 vCPUs (Intel Xeon).", "HSE06+SOC single point (8 atoms, 16 k-points): 24 s on 16 vCPUs (AMD EPYC).", "Together these used 12 vCPU-minutes."]}}